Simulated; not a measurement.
{"formula": "KTaO3", "space_group": "Pm-3m", "property": "the gap's shift by zero-point motion and by warming, and its slope", "method": {"name": "the gap with temperature, starting from the crystal as relaxed in r²SCAN", "program": "VASP 6.6.1; our DFT code; the learned potential PET-OMAD; the learned potential PET-MAD; the learned potential PET-OMat", "settings": {"functional": "r2SCAN"}, "run_in": "r²SCAN", "by_quantity": ["band gap: r²SCAN's gap plus its shift to 300 K, by r²SCAN's harmonic phonons, and in part a learned potential's expansion of a structure that it relaxed and DFT didn't", "slope of the gap with temperature, zero-point shift of the gap: r²SCAN's harmonic phonons, and in part a learned potential's expansion of a structure that it relaxed and DFT didn't"], "in_general": "Second-order perturbation theory (Allen, Heine and Cardona, non-adiabatic) shifts the ground state's band edges by PBEsol's or r²SCAN's harmonic phonons, corrected for long polar waves. Thermal expansion comes from a learned potential, which relaxes the crystal itself, and its effect from the ground state's method. Anharmonicity, spin–orbit coupling and excitons are omitted. PBE's zero-point shifts mostly lie within 25% of measured ones (Miglio and others, 2020), and slopes are usually too gentle. A run that names no functional takes r²SCAN where the tool allows that for the crystal, and otherwise PBEsol. In our tests on 15 crystals, r²SCAN's zero-point shifts were 40% over measured ones at the median. PBEsol's shifts are ABINIT's or Quantum ESPRESSO 7.5's, with our own pseudopotentials. r²SCAN's are VASP's, from displaced supercells. Our scripts join the sums and work out α, the expansion, supercells' force constants and, outside ABINIT, the longest waves."}, "caution": "Some of these results are doubtful; see the notes after them.", "structure": {"cell": {"a": 3.99}, "sites": [["K", "1a", 0, 0, 0], ["Ta", "1b", 0.5, 0.5, 0.5], ["O", "3c", 0, 0.5, 0.5]], "relaxed_in": "r²SCAN", "starting_structure": "a measured one from the Crystallography Open Database"}, "values": {"zero-point_shift_of_the_gap_with_r²SCAN's_phonons_in_meV": -385, "shift_of_the_gap_at_300_K_from_the_static_crystal's_with_r²SCAN's_phonons_in_meV": -377, "change_of_the_gap_with_temperature_near_300_K_with_r²SCAN's_phonons_in_meV/K": -0.042, "change_of_the_gap_with_temperature_near_300_K_at_a_fixed_lattice_with_r²SCAN's_phonons_in_meV/K": 0.007, "zero-point_shift_of_the_gap_at_a_fixed_lattice_with_r²SCAN's_phonons_in_meV": -371, "shift_of_the_gap_at_300_K_at_a_fixed_lattice_with_r²SCAN's_phonons_in_meV": -353, "band_gap_at_300_K_with_r²SCAN's_phonons_in_eV": 2.25, "Fröhlich_coupling_α_of_the_more_strongly_coupled_carrier_with_r²SCAN's_phonons": 3.7}, "notes_on_the_results": {"notes": ["The gap with temperature, by the non-adiabatic theory of Allen, Heine and Cardona in VASP, with r²SCAN's electrons and harmonic phonons in the ground state's own cell. Between the ground state's band edges this calculation has a gap of 2.61 eV.", "At a fixed lattice, zero-point motion moves the valence edge (at R) by +269 meV and the conduction edge (at Γ) by −102, and so the gap by −371. At 300 K these are +304, −49 and −353 meV.", "For comparison, the long-range field of polar phonons alone would bind a hole by 316 meV (α = 3.7, with ⟨√m⟩² = 2.2 electron masses), and an electron by 160 meV (α = 1.9, with ⟨√m⟩² = 0.55 electron masses). That is Fröhlich's αħω, with ε∞ = 4.9, an ε₀ of about 170, which is too large to be sure of, and a mean polar phonon of 85 meV. The Born charges and ε∞ are by perturbation theory in our DFT code, with r²SCAN.", "The phonons' mean energy is 40 meV. The atoms' root mean square displacements along one axis at 0 and 300 K are, in pm: O 5.6 and 7.5; K 5.0 and 8.3; Ta 2.6 and 5.2.", "The thermal expansion is by the quasi-harmonic approximation to first order, in the learned potential PET-OMAD, on a structure that the potential relaxed and DFT didn't. Put on the ground state's own cell, it changes the volume by +0.54% at 0 K and +0.90% at 300 K. In r²SCAN that moves the gap by −14 and −24 meV, with a slope of −0.049 meV/K near 300 K. Such potentials' expansions are typically 10 to 20% off measurement. A check by a second learned potential gave no usable result.", "In all, the gap lies −385 meV from the static crystal's at 0 K, and −377 meV at 300 K. Near 300 K it changes by −0.042 meV/K: +0.007 by vibrations and −0.049 by expansion. With r²SCAN's static gap of 2.62 eV, that leaves 2.25 eV at 300 K.", "The phonons were calculated in one supercell, of 80 atoms and with one wave vector for its electrons, and interpolated to a mesh of 20×20×20, with a correction for longer polar waves. Halving that mesh moves the shifts at 0 and 300 K by 19 and 16 meV, and the slope by 0.01 meV/K. The sum's broadening, of 20 meV, makes the polar phonons' part of the slope a tenth or two too steep. Spin–orbit coupling is left out, which with Ta can change an edge and its shift."], "on_the_method": {"caveats": ["Its expansion is a learned potential's. Such potentials' expansions are typically 10 to 20% off measurement."]}}, "run_times": {"this_calculation": ["Our DFT code, r²SCAN single point, 5 runs (5 atoms): from 1 s (128 k-points) to 7 s (686 k-points) on 4 vCPUs (Intel Xeon), summing to 29 s.", "Our DFT code, r²SCAN DFPT permittivity and Born charges with their ground state (5 atoms, 128 k-points, 128-point k-mesh for the field's response in a reduced basis): 72 s on 4 vCPUs (Intel Xeon).", "The learned potential PET-OMAD, relaxation, and quasi-harmonic phonons in supercells (5-atom unit cell): 32 s on 4 vCPUs (AMD EPYC).", "Our DFT code, r²SCAN single point with band energies, 4 runs (5 atoms, 128 k-points): from 2 s (bands at 28 k-points) to 3 s (bands at 36 k-points) on 4 vCPUs (AMD EPYC), summing to 9 s.", "The learned potential PET-MAD, relaxation, and quasi-harmonic phonons in supercells (5-atom unit cell): 77 s on 4 vCPUs (AMD EPYC).", "The learned potential PET-OMat, relaxation, and quasi-harmonic phonons in supercells (5-atom unit cell): 41 s on 4 vCPUs (AMD EPYC)."]}}